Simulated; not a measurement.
{"series": "Co adatoms on faces of Mo", "what_changes": "the face", "about": "These values are gathered from the members' own records, and the series may have further members that aren't given here. A pair of members is compared in the methods that have both. The methods disagree on it if two put it in opposite orders, each by more than any stated margin, and it's otherwise too close to tell if one is within that margin. Signs are counted likewise. A percentage is null where the mean size is within the margin. Agreement between methods doesn't show that they're right.", "quantities": [{"quantity": "barrier for hopping, in the easiest direction, in eV", "methods_and_checks": ["Plane-wave PAW in the DFT code. Sites and paths were searched on a learned potential that was corrected to each member's first method, and were converged in every semilocal one, while any hybrid's values are single points. A barrier for hopping is the highest saddle on the lowest route that was found from the adatom's lowest site to a copy of it, less that site's energy. On flat faces, mostly of metals, r²SCAN+rVV10's barriers have a median error of 26% against 87 measurements, which misses our mark of 20%."], "members": [{"member": "Mo(100)", "note": "Its own record lists a doubt.", "PBEsol": 1.056, "r²SCAN+rVV10": 0.938, "RPBE": 0.96}, {"member": "Mo(110)", "note": "Its own record lists a doubt.", "r²SCAN+rVV10": 0.387, "PBEsol": 0.538, "RPBE": 0.442}, {"member": "Mo(211)", "note": "Its own record lists a doubt.", "r²SCAN+rVV10": 0.395, "PBEsol": 0.562, "RPBE": 0.463}], "agreement": {"margin": 0.02, "all methods": {"on_each_member's_sign": {"agree": 3, "disagree": 0}, "on_each_pair's_order": {"agree": 2, "disagree": 0, "too_close_to_tell": 1}}, "r²SCAN+rVV10 against PBEsol": {"on_each_member's_sign": {"agree": 3, "disagree": 0}, "on_each_pair's_order": {"agree": 2, "disagree": 0, "too_close_to_tell": 1}, "mean_difference": -0.145, "mean_absolute_difference_as_percent_of_the_mean_size": 20.2, "mean_absolute_difference_in_changes_between_members_as_percent_of_their_mean_size": 9.5}, "RPBE against PBEsol": {"on_each_member's_sign": {"agree": 3, "disagree": 0}, "on_each_pair's_order": {"agree": 3, "disagree": 0}, "mean_difference": -0.097, "mean_absolute_difference_as_percent_of_the_mean_size": 13.5, "mean_absolute_difference_in_changes_between_members_as_percent_of_their_mean_size": 0.6}}}, {"quantity": "barrier for hopping, in any other direction, in eV", "methods_and_checks": ["Plane-wave PAW in the DFT code. Sites and paths were searched on a learned potential that was corrected to each member's first method, and were converged in every semilocal one, while any hybrid's values are single points. A barrier for hopping is the highest saddle on the lowest route that was found from the adatom's lowest site to a copy of it, less that site's energy. On flat faces, mostly of metals, r²SCAN+rVV10's barriers have a median error of 26% against 87 measurements, which misses our mark of 20%."], "members": [{"member": "Mo(100)", "note": "Its own record lists a doubt.", "PBEsol": 1.334, "r²SCAN+rVV10": 1.052, "RPBE": 1.014}, {"member": "Mo(211)", "note": "Its own record lists a doubt.", "r²SCAN+rVV10": 1.447, "PBEsol": 1.658, "RPBE": 1.317}], "agreement": {"margin": 0.02, "all methods": {"on_each_member's_sign": {"agree": 2, "disagree": 0}, "on_each_pair's_order": {"agree": 1, "disagree": 0}}, "r²SCAN+rVV10 against PBEsol": {"on_each_member's_sign": {"agree": 2, "disagree": 0}, "on_each_pair's_order": {"agree": 1, "disagree": 0}, "mean_difference": -0.246, "mean_absolute_difference_as_percent_of_the_mean_size": 16.5, "mean_absolute_difference_in_changes_between_members_as_percent_of_their_mean_size": 21.9}, "RPBE against PBEsol": {"on_each_member's_sign": {"agree": 2, "disagree": 0}, "on_each_pair's_order": {"agree": 1, "disagree": 0}, "mean_difference": -0.331, "mean_absolute_difference_as_percent_of_the_mean_size": 22.1, "mean_absolute_difference_in_changes_between_members_as_percent_of_their_mean_size": 6.5}}}, {"quantity": "barrier for exchange with a surface atom, in eV", "methods_and_checks": ["Plane-wave PAW in the DFT code. Sites and paths were searched on a learned potential that was corrected to each member's first method, and were converged in every semilocal one, while any hybrid's values are single points. In an exchange the adatom takes a surface atom's place, and that atom becomes the adatom. On flat faces, mostly of metals, r²SCAN+rVV10's barriers have a median error of 26% against 87 measurements, which misses our mark of 20%."], "members": [{"member": "Mo(100)", "note": "Its own record lists a doubt.", "PBEsol": 1.058, "r²SCAN+rVV10": 1.211, "RPBE": 1.018}, {"member": "Mo(211)", "note": "Its own record lists a doubt.", "r²SCAN+rVV10": 1.593, "PBEsol": 1.397, "RPBE": 1.344}], "agreement": {"margin": 0.02, "all methods": {"on_each_member's_sign": {"agree": 2, "disagree": 0}, "on_each_pair's_order": {"agree": 1, "disagree": 0}}, "r²SCAN+rVV10 against PBEsol": {"on_each_member's_sign": {"agree": 2, "disagree": 0}, "on_each_pair's_order": {"agree": 1, "disagree": 0}, "mean_difference": 0.174, "mean_absolute_difference_as_percent_of_the_mean_size": 14.2, "mean_absolute_difference_in_changes_between_members_as_percent_of_their_mean_size": 12.7}, "RPBE against PBEsol": {"on_each_member's_sign": {"agree": 2, "disagree": 0}, "on_each_pair's_order": {"agree": 1, "disagree": 0}, "mean_difference": -0.0465, "mean_absolute_difference_as_percent_of_the_mean_size": 3.8, "mean_absolute_difference_in_changes_between_members_as_percent_of_their_mean_size": 3.8}}}, {"quantity": "adsorption energy, in eV", "methods_and_checks": ["Plane-wave PAW in the DFT code. Sites and paths were searched on a learned potential that was corrected to each member's first method, and were converged in every semilocal one, while any hybrid's values are single points. An adsorption energy is from the clean slab and the free atom, and is negative where the atom binds. Against 26 measured adsorption energies of metal atoms, nearly all on metals, r²SCAN+rVV10's median error is 26% (0.53 eV; always guessing the measured median gives 15%), and it binds too strongly in 21. That misses our mark of 10%."], "members": [{"member": "Mo(100)", "note": "Its own record lists a doubt.", "PBEsol": -5.671, "r²SCAN+rVV10": -4.526, "RPBE": -4.16}, {"member": "Mo(110)", "note": "Its own record lists a doubt.", "r²SCAN+rVV10": -4.222, "PBEsol": -5.231, "RPBE": -3.942}, {"member": "Mo(211)", "note": "Its own record lists a doubt.", "r²SCAN+rVV10": -4.574, "PBEsol": -5.537, "RPBE": -4.159}], "agreement": {"margin": 0.02, "all methods": {"on_each_member's_sign": {"agree": 3, "disagree": 0}, "on_each_pair's_order": {"agree": 2, "disagree": 1}}, "r²SCAN+rVV10 against PBEsol": {"on_each_member's_sign": {"agree": 3, "disagree": 0}, "on_each_pair's_order": {"agree": 2, "disagree": 1}, "mean_difference": 1.04, "mean_absolute_difference_as_percent_of_the_mean_size": 19.0, "mean_absolute_difference_in_changes_between_members_as_percent_of_their_mean_size": 41.4}, "RPBE against PBEsol": {"on_each_member's_sign": {"agree": 3, "disagree": 0}, "on_each_pair's_order": {"agree": 2, "disagree": 0, "too_close_to_tell": 1}, "mean_difference": 1.39, "mean_absolute_difference_as_percent_of_the_mean_size": 25.4, "mean_absolute_difference_in_changes_between_members_as_percent_of_their_mean_size": 50.5}}}]}